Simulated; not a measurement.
{"formula": "FeOCl", "space_group": "Pmmn", "property": "how the gap and the moments change with volume and pressure", "method": {"name": "a calculation under pressure, starting from the crystal as relaxed in optB86b-vdW", "program": "VASP 6.6.1", "run_in": "optB86b-vdW", "as_run": ["VASP calculated the response to pressure, in optB86b-vdW."], "in_general": "The crystal is held at 2% less and more volume, or 1% if its gap is narrow, with its shape and atoms relaxed, in the ground state's own method and magnetic order. The gap is that method's own, and not a hybrid's. No slope counts where the two sides differ widely, as when another band edge or spin state takes over. Our DFT code or VASP gives each cell's forces, stress, moments and levels. Our DFT code relaxes the atoms, and our own scripts do so for VASP, whose stress they correct for its cutoff. They also choose the cells and take differences."}, "values": {"gap's_slope_with_the_logarithm_of_the_volume_in_eV": 1.01, "gap's_slope_with_pressure_in_meV_per_GPa": -33.8, "least_direct_gap's_slope_with_the_logarithm_of_the_volume_in_eV": 0.87, "growth_of_the_moments_for_1%_more_volume_in_%": 0.15, "bulk_modulus_under_hydrostatic_pressure_in_GPa": 30}, "structure": {"origin_choice": 2, "cell": {"a": 3.351, "b": 3.661, "c": 7.83}, "sites": [["Fe", "2a", 0.25, 0.25, 0.1209], ["O", "2b", 0.25, 0.75, 0.0521], ["Cl", "2b", 0.25, 0.75, 0.6684]], "relaxed_in": "optB86b-vdW", "starting_structure": "a measured one from the Crystallography Open Database"}, "notes_on_the_results": {"notes": ["VASP calculated the response to pressure, in optB86b-vdW.", "Under pressure: with 1% less and more volume (steps of 0.01 in ln V), and the shape and atoms relaxed, in the same magnetic order, the pressure changes by +0.31 and −0.29 GPa, which is a bulk modulus of 29.7 GPa. Each 1% of volume changes a by 0.08%, b by 0.10% and c by 0.82%.", "The optB86b-vdW gap changes by −10 meV when squeezed and by +10 meV when stretched, so dE/d ln V is 1.01 eV and dE/dP is −33.8 meV per GPa.", "The least direct gap changes by −9 meV when squeezed and by +8 meV when stretched, so its dE/d ln V is 0.87 eV and its dE/dP is −29.1 meV per GPa.", "The integral of the spin density's size, which is 1.30 μB per atom, changes by −0.16% when squeezed and by +0.15% when stretched, so d ln m/d ln V is 0.15."]}, "run_times": {"this_calculation": ["The learned potential PET-OMat, finite-difference Hessian to precondition DFT's relaxation, 7 runs (12 atoms): 7 to 10 s each on 4 vCPUs (AMD EPYC), summing to 60 s.", "VASP, optB86b-vdW relaxation in a fixed cell, 7 runs (12 atoms, 224 k-points, spin-polarised): from 6.3 min (2 steps) to 18 min (3 steps) on 16 vCPUs, summing to 78 min.", "VASP, optB86b-vdW single point with band energies, 3 runs (12 atoms, 224 k-points, bands at 231 k-points, spin-polarised): 12 to 19 min each on 16 vCPUs, summing to 48 min.", "Together these used 34 vCPU-hours."]}}